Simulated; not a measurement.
{"formula": "Mn3Ti3Sb2O16", "space_group": "P1", "property": "effective masses", "method": {"name": "r²SCAN+U without spin–orbit coupling or phonons, as the bare bands' conductivity masses, averaged over each edge's carriers at 300 K", "program": "The DFT code and BoltzTraP2 26.3.1"}, "notes": ["A carrier's mass is the harmonic mean over directions.", "The distance to the next band is the least at one k-point, among the states within 0.1 eV of the edge.", "A density-of-states mass is that of one band with both spins which would hold as many carriers.", "The moments are held in their order, which a real crystal may have lost at 300 K. Another order, even of nearly the same energy, can halve or double a heavy mass.", "These masses can depend strongly on the U, and with the same U two codes differed by a quarter in one of our tests. Real carriers in such a crystal may hop as small polarons, which are left out.", "Coordinates of k are in the reciprocal axes of the conventional cell.", "The remaining notes are on the crystal's structure and ground state.", "In our tests on oxides, the gap in r²SCAN with a U missed measured ones by 0.5 eV on average, and was about as often too wide as too narrow.", "r²SCAN+U can choose the wrong magnetic order, or give one to a crystal that really has none."], "caution": "Some of these results are doubtful; see the notes after them.", "structure": {"cell": {"a": 5.854, "b": 5.935, "c": 9.24, "alpha": 90.74, "beta": 90.37, "gamma": 119.03}, "sites": [["Mn", "1a", 0, 0, 0], ["Mn", "1a", 0.1642, 0.3296, 0.4961], ["Mn", "1a", 0.5014, 0.5122, 0.0025], ["Ti", "1a", 0.1729, 0.8293, 0.5043], ["Ti", "1a", 0.5116, 0.0179, 0.0018], ["Ti", "1a", 0.6717, 0.3353, 0.5036], ["Sb", "1a", 0.0106, 0.5103, 0.7814], ["Sb", "1a", 0.6627, 0.8143, 0.2781], ["O", "1a", 0.1716, 0.8349, 0.896], ["O", "1a", 0.1829, 0.3567, 0.889], ["O", "1a", 0.2949, 0.6711, 0.6369], ["O", "1a", 0.332, 0.1684, 0.5928], ["O", "1a", 0.3363, 0.1805, 0.0938], ["O", "1a", 0.3727, 0.6849, 0.1254], ["O", "1a", 0.504, 0.4984, 0.3932], ["O", "1a", 0.5067, 0.9856, 0.3958], ["O", "1a", 0.6667, 0.8259, 0.9016], ["O", "1a", 0.6794, 0.3415, 0.8955], ["O", "1a", 0.7853, 0.6513, 0.1316], ["O", "1a", 0.8036, 0.1093, 0.1344], ["O", "1a", 0.85, 0.6416, 0.6311], ["O", "1a", 0.8591, 0.2198, 0.6332], ["O", "1a", 0.9851, 0.9649, 0.3896], ["O", "1a", 0.9992, 0.4918, 0.398]], "relaxed_in": "r²SCAN+U (U = 1.7 eV on Mn and 1.4 eV on Ti)", "starting_structure": "a calculated one from the Alexandria database"}, "values": {"electron_mass_mₑ": 2.3, "electron_masses_by_direction_mₑ": {"at 10° from [1−10]": 1.2, "at 11° from [110]": 2.4, "along c": 47}, "electron_density_of_states_mass_mₑ": 2.1, "effective_density_of_conduction_states_at_300_K_per_cm3": 7.5e+19, "conduction_bottom_at": "zone-boundary point k = (0.5, 0, −0.5)", "distance_to_the_next_conduction_band_of_its_spin_eV": 0.28, "distance_to_the_conduction_bottom_of_the_other_spin_eV": 0.76, "hole_mass_mₑ": 4.3, "hole_masses_by_direction_mₑ": {"at 9° from the normal to the bc plane": 2.5, "at 28° from b": 5.2, "at 7° from [01−1]": 9.2}, "hole_density_of_states_mass_mₑ": 4.4, "effective_density_of_valence_states_at_300_K_per_cm3": 2.3e+20, "valence_top_at": "near k = (−0.41, 0.23, 0.38)", "distance_to_the_next_valence_band_of_its_spin_eV": 0.02, "distance_to_the_valence_top_of_the_other_spin_eV": 1.41}, "ground_state": {"method": "r²SCAN+U", "program": "dft", "energy_above_hull_meV_per_atom": 111, "magnetic_order": "ferromagnetic"}, "notes_on_the_results": {"notes": ["HSE06 puts the valence top at zone-boundary point k = (0.5, −0.5, 0.5), so the holes' masses may differ from these.", "The gap of these bands, 1.02 eV, is well under HSE06's, 2.22, but HSE06 can overstate the gaps of such compounds, so either may be the nearer."], "on_the_method": {"known_error": "We have no test on magnets or on bands as narrow as its holes', whose masses depend strongly on the functional and the U, and whose real carriers often hop as small polarons."}}, "run_times": {"this_property": ["r²SCAN+U single point with band energies, 6 runs (24 atoms, 168 k-points, spin-polarised): from 62 s (bands at 1 k-point) to 3.0 min (bands at 320 k-points) on 16 vCPUs, summing to 13 min.", "BoltzTraP2, band interpolation and Boltzmann transport (24 atoms, 5 bands, 617 irreducible k-points): 9 s on 4 vCPUs (AMD EPYC).", "Together these used 3.4 vCPU-hours."]}}